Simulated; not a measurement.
{"formula": "Hf2Mn4Ga3C3", "space_group": "C2/c", "property": "magnetic ground state among collinear orders", "method": {"name": "r²SCAN", "program": "dft", "known_error": "On metals of V to Ni other than oxides and halides in our tests, it told rightly whether a magnet has a net moment or is an antiferromagnet in 82 of 96, made strong magnets' net moments 14% too large on average, and gave moments to 13 of 22 that have no magnetic order. Its competing phases and elements may have used any of our builds. Put on one zero, their energies agreed within 0.13 meV per atom in nine of ten, but about one magnetic run in fifty ended in another state."}, "notes": ["The moments are spins alone, and a site's is that within a sphere whose radius is about 0.4 of its atom's shortest bond.", "A label such as Mn1 counts that element's sites, in the structure's order.", "The values with spin–orbit coupling rest on a further run, with no atom moved and the spins started along c. All the others leave it out.", "The polarisation is averaged over about 0.1 eV, and is negative since it favours the spin of the negative moments.", "Moments that are too large can reverse the polarisation's sign, as they do in iron.", "r²SCAN can give a metal moments that are too large, or that the real one lacks, and can choose the wrong order."], "caution": "Some of these results are doubtful; see the notes after them.", "values": {"magnetic_order": "ferrimagnetic", "kind_of_order_is_decided_in_this_method": true, "net_moment_μB_per_formula_unit": 0.0, "site_moments_μB": {"Mn1": 2.4, "Mn2": -2.4}, "spin_polarisation_at_fermi_level_percent": -2, "with_spin_orbit": {"sizes_of_spin_moments_μB": {"Mn": 2.4}, "net_spin_moment_μB_per_formula_unit": 0.07}, "without_it_on_the_same_k_points": {"sizes_of_spin_moments_μB": {"Mn": 2.4}, "net_spin_moment_μB_per_formula_unit": 0.07}, "list_of_orders": [{"order": "the ground state's order (spins opposed in all of the Mn1–Mn2 pairs at 2.69 Å, none of the Mn2–Mn2 pairs at 2.69 Å, none of the Mn1–Mn1 pairs at 2.70 Å and all of the Mn1–Mn2 pairs at 4.32 Å)", "energy_meV_per_magnetic_atom": -10.5}, {"order": "spins opposed in all of the Mn1–Mn2 pairs at 2.69 Å, none of the Mn2–Mn2 pairs at 2.69 Å, all of the Mn1–Mn1 pairs at 2.70 Å and all of the Mn1–Mn2 pairs at 4.32 Å", "energy_meV_per_magnetic_atom": -4.9}, {"order": "parallel spins", "energy_meV_per_magnetic_atom": 0}]}, "structure": {"cell": {"a": 8.977, "b": 5.219, "c": 13.185, "beta": 103.11}, "sites": [["Hf", "8f", 0.0468, 0.0834, 0.8891], ["Mn", "8f", 0.1088, 0.4143, 0.0795], ["Mn", "8f", 0.2255, 0.4168, 0.4205], ["Ga", "4e", 0, 0.4554, 0.25], ["Ga", "8f", 0.2314, 0.1494, 0.2498], ["C", "4c", 0.25, 0.25, 0], ["C", "8f", 0.0851, 0.2553, 0.5]], "relaxed_in": "r²SCAN", "starting_structure": "a calculated one from the Open Quantum Materials Database"}, "ground_state": {"method": "r²SCAN", "program": "dft", "energy_above_hull_meV_per_atom": 94}, "notes_on_the_results": {"notes": ["By their coarse meshes of k-points, the list's energies can be several meV off.", "Its opposed Mn moments are equal, as in an antiferromagnet, and it counts as ferrimagnetic only because no symmetry relates their sites. Spins are parallel out to 2.67 Å, and opposed in all of the Mn1–Mn2 pairs at 2.70 Å and in all at 3.00 Å.", "This is the lowest state found from 59 collinear starts. The list's distances and energies, per Mn, are from rougher runs with fewer k-points, on the structure relaxed from parallel spins. With the two compared states relaxed and with the full k-points, this state lies 18.1 meV per Mn below parallel spins. The list leaves out further states, from +0.1 up."]}}